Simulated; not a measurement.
{"formula": "BaPtAs2", "space_group": "Cmcm", "property": "surface energy and work function", "of": {"face": "(1 1 0)", "termination": "Ba, with As at 0.66 Å beneath it as cut"}, "method": {"name": "r²SCAN on a slab", "program": "dft", "known_error": "In our r²SCAN tests, work functions were 0.2 eV too low on average and up to 0.7 (37 faces of 16 crystals), and five elements' mean surface energies within 21% of measurement; compounds' are untested."}, "notes": ["The surface stress is rough: in our test on one face of a metal, it went from 0.8 to 1.9 N/m with the mesh and the thickness.", "The cut breaks 19.3 Ba–As (3.41 to 3.50 Å) and 4.8 Pt–As (2.58 Å) bonds per nm², for the two new faces together.", "The slab is bare and stoichiometric. A learned potential (PET-OMat) chose its cut and starting positions, from which r²SCAN relaxed it. A reconstruction may have been missed, and no other thickness was tried.", "The values leave out spin–orbit coupling."], "values": {"surface_energy_J_per_m2": 0.68, "work_function_eV": 2.47, "tensile_surface_stress_averaged_over_directions_N_per_m": 1.1, "outer_atoms_move_out_from_slab_middle_A": {"Ba": -0.16}}, "structure": {"cell": {"a": 4.708, "b": 17.192, "c": 4.647}, "sites": [["Ba", "4c", 0, 0.1049, 0.25], ["Pt", "4c", 0, 0.3114, 0.25], ["As", "4c", 0, 0.4612, 0.25], ["As", "4c", 0, 0.7495, 0.25]], "relaxed_in": "r²SCAN", "starting_structure": "a calculated one from the Materials Project", "slab": {"atoms": 24, "thickness_A": 13.6, "surface_cell": {"a": 4.65, "b": 8.91, "gamma": 90.0}}}, "ground_state": {"method": "r²SCAN", "program": "dft", "energy_above_hull_meV_per_atom": 27, "magnetic_order": "none"}, "run_times": {"this_property": ["The learned potential PET-OMat, first guess at the structure, which DFT may not use (8 atoms): 8 s on 4 vCPUs (AMD EPYC).", "The learned potential PET-OMat, screening and relaxations of candidate slabs, 3 runs (at most 112 atoms): from 25 s (1 face) to 2.2 min (13 faces) on 16 vCPUs, summing to 3.5 min.", "r²SCAN relaxation in a fixed cell, 3 runs (cell with vacuum): from 29 s (16 atoms, 64 k-points, 5 steps) to 61 s (24 atoms, 40 k-points, 6 steps) on 16 vCPUs (AMD EPYC), summing to 2.3 min.", "r²SCAN single point, 6 runs: from 24 s (8 atoms, 1,152 k-points) to 49 s (24 atoms, 84 k-points, cell with vacuum) on 16 vCPUs (AMD EPYC), summing to 3.3 min.", "Together these used 2.4 vCPU-hours.", "These runs were for 3 cuts of its faces together."]}}